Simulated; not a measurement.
{"formula": "Cs2MoBr5Cl", "space_group": "Fmm2", "property": "relaxed structure and formation energy", "method": {"name": "r²SCAN+U+rVV10 (U = 2.7 eV on Mo)", "program": "dft", "known_error": "On oxides and halides with a U in our tests, it missed measured formation enthalpies by 0.03 eV per atom and volumes by 2% on average. Its competing phases and elements may have used any of our builds. Put on one zero, their energies agreed within 0.13 meV per atom in nine of ten, but about one magnetic run in fifty ended in another state."}, "notes": ["A learned potential took the relaxation's first steps, and DFT finished it. No distortion of lower symmetry was looked for, except any that an order of spins or orbitals brings, so the crystal may be unstable against one.", "The hull is built from a list of measured and predicted phases of these elements, in the same method. Most of those were relaxed by a learned potential and then loosely by DFT, which in a few left the potential's cell as it was.", "The energies of the metals with a U, and of O₂, F₂ and Cl₂, each have a shift that is fitted to measured formation enthalpies.", "A label such as Br1 counts that element's sites, in the structure's order.", "The formation energy is relative to bcc Cs, Mo's fitted energy, solid Br₂ and Cl₂'s fitted energy.", "Its gap is called direct or indirect in the zone of the magnetic cell, which is twice as large as the crystal's primitive cell and folds its bands.", "r²SCAN+U+rVV10 can choose the wrong magnetic order, or give one to a crystal that really has none.", "With a U, an order of the d orbitals can distort a crystal far more than it really does."], "caution": "Some of these results are doubtful; see the notes after them.", "structure": {"cell": {"a": 10.438, "b": 10.919, "c": 10.472}, "sites": [["Cs", "8b", 0.25, 0.25, 0], ["Mo", "4a", 0, 0, 0.2486], ["Br", "4a", 0, 0, 0.4918], ["Br", "8c", 0, 0.2378, 0.2494], ["Br", "8d", 0.2439, 0, 0.2508], ["Cl", "4a", 0, 0, 0.021]], "relaxed_in": "r²SCAN+U+rVV10 (U = 2.7 eV on Mo)", "before_relaxation": {"source": "a calculated one from the Alexandria database", "space_group": "I4mm", "cell": {"a": 7.772, "c": 10.99}, "sites": [["Cs", "4b", 0, 0.5, 0], ["Mo", "2a", 0, 0, 0.2491], ["Br", "2a", 0, 0, 0.4826], ["Br", "8c", 0.2338, 0.2338, 0.2498], ["Cl", "2a", 0, 0, 0.0311]]}}, "values": {"formation_energy_eV_per_atom": -1.445, "energy_above_hull_meV_per_atom": 2, "band_gap_eV": 1.0, "gap_is_direct": true, "least_direct_gap_eV": 1.0, "density_g_per_cm3": 4.43, "volume_Å3_per_atom": 33.15, "magnetic_order": "antiferromagnetic", "kind_of_order_is_decided_in_this_method": true, "net_moment_μB_per_formula_unit": 0.0, "dimensions_of_bonding": 3, "is_polar": true, "nearest_neighbours_Å": {"Mo–Cl": 2.38, "Mo–Br": 2.55, "Cs–Br": 3.69}, "neighbours": {"Cs": "10 Br at 3.69 to 3.79 Å and 2 Cl at 3.78 Å [CsBr₁₀Cl₂ cuboctahedron]", "Mo": "1 Cl at 2.38 Å and 5 Br (3 at 2.55 and 2 at 2.60 Å) [MoClBr₅ octahedron]", "Br1": "1 Mo at 2.55 Å and 4 Cs at 3.78 Å", "Br2": "1 Mo at 2.60 Å and 4 Cs (2 at 3.69 and 2 at 3.70 Å)", "Br3": "1 Mo at 2.55 Å and 4 Cs (2 at 3.78 and 2 at 3.79 Å)", "Cl": "1 Mo at 2.38 Å and 4 Cs at 3.78 Å"}, "lowest_mixture_of_other_formulas": [{"formula": "Cs3Mo2Br9", "space_group": "P6_3/mmc", "share_of_atoms": 0.648, "formation_energy_eV_per_atom": -1.465, "structure_is_from": "the Materials Project"}, {"formula": "CsBr3", "space_group": "Pnma", "share_of_atoms": 0.185, "formation_energy_eV_per_atom": -1.102, "structure_is_from": "the Materials Project"}, {"formula": "Cs2MoCl6", "space_group": "Fm-3m", "share_of_atoms": 0.167, "formation_energy_eV_per_atom": -1.755, "structure_is_from": "the Materials Project"}], "energy_above_that_mixture_meV_per_atom": 2}, "notes_on_the_results": {"notes": ["The crystal's relaxation began in space group I4mm with 9 atoms in the primitive cell, and didn't keep that symmetry.", "Another structure of this formula, one from Alexandria in space group I4mm, lies 1 meV per atom above the crystal, which counts as a tie, and has nearly the same volume.", "Occupations of the d shells' natural orbitals, out of 1 for each spin, with U = 2.7 eV on Mo: Mo, majority 0.99 × 2, 0.50, 0.44, 0.30 and minority 0.41, 0.39, 0.19, 0.14 × 2.", "The electrons with a U may settle in several states, and this is the lowest that a search found in this cell. The orbitals with a U have less symmetry than the starting structure, and the atoms were free to follow.", "The gap in r²SCAN+U+rVV10 may be too narrow, but a U on Mo or W can also open a gap in a crystal that is really a metal."]}, "run_times": {"relaxation_and_ground_state": ["The learned potential PET-MAD, first guess at the structure, which DFT may not use (9 atoms): 13 s on 4 vCPUs (AMD EPYC).", "r²SCAN+U+rVV10 single point (9 atoms, 3×3×3 k-mesh, spin-polarised): 47 s on 4 vCPUs (Intel Xeon).", "r²SCAN+U+rVV10 search for the lowest filling of the orbitals, 4 runs (spin-polarised, light settings): from 2.0 min (9 atoms, 12 k-points) to 5.5 min (18 atoms, 4 k-points) on 4 vCPUs, summing to 13 min.", "r²SCAN+U+rVV10 single point, 13 runs: from 8 s to 43 s (both of those: 9 atoms, 3×3×3 k-mesh, spin-polarised) on 4 vCPUs, summing to 4.1 min.", "r²SCAN+U+rVV10 single point, 5 runs (spin-polarised): from 11 s (9 atoms, 72 k-points, light settings) to 38 s (18 atoms, 32 k-points, light settings) on 16 vCPUs (Intel Xeon), summing to 2.2 min.", "r²SCAN+U+rVV10 relaxation (9 atoms, 3×3×3 k-mesh, spin-polarised, 6 steps): 55 s on 4 vCPUs (Intel Xeon).", "r²SCAN+U+rVV10 relaxation, 7 runs (spin-polarised): from 27 s (9 atoms, 128 k-points, 2 steps) to 6.1 min (9 atoms, 4×4×4 k-mesh, 14 steps) on 16 vCPUs (Intel Xeon), summing to 14 min.", "r²SCAN+U+rVV10 single point with band energies, 2 runs (18 atoms, 64 k-points, spin-polarised): 89 s (bands at 29 k-points) and 2.1 min (bands at 130 k-points) on 16 vCPUs (Intel Xeon).", "Together these used 6.6 vCPU-hours."]}}